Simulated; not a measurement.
{"formula": "NaBr", "space_group": "Fm-3m", "property": "the electronic and static permittivities, Born charges and optical vibrations at Γ", "method": {"name": "the dielectric response, starting from the crystal as relaxed in HSE06", "program": "our DFT code", "run_in": "HSE06", "as_run": ["Our DFT code calculated the response to a field and the vibrations at Γ by perturbation theory in HSE06, for the relaxed crystal."], "by_quantity": ["birefringence: HSE06, of the electrons alone, at long wavelengths; in size", "refractive index: HSE06, of the electrons alone, at long wavelengths"], "in_general": "Perturbation theory gives the electronic permittivity and, except in most magnets, the Born charges. Where it can't take the ground state's functional, another stands in. Harmonic vibrations give the ions' part. Against measurements, r²SCAN's electronic permittivity was typically 5% off (HSE06's 2%), at worst 31% high or 66% low, and the top frequency 3%. Across 120 crystals, r²SCAN's static permittivity was typically 4% off below 20, and 21% above. Our DFT code gives the electrons' response and force constants. A repeat uses VASP. Our own scripts take slopes where runs give only forces or Berry phases, impose symmetry and sum rules, find the modes, and apply Gonze and Lee's formulas."}, "notes": ["Our DFT code calculated the response to a field and the vibrations at Γ by perturbation theory in HSE06, for the relaxed crystal."], "values": {"electronic_permittivity": 2.69, "static_permittivity": 6.8, "refractive_index": 1.639, "birefringence": 0, "lowest_optical_vibration_at_Γ_in_cm⁻¹": 126, "highest_vibration_at_Γ_without_the_longitudinal_shift_in_cm⁻¹": 126, "highest_vibration_at_Γ_with_the_longitudinal_shift_in_cm⁻¹": 201}, "structure": {"cell": {"a": 5.994}, "sites": [["Na", "4a", 0, 0, 0], ["Br", "4b", 0.5, 0.5, 0.5]], "relaxed_in": "HSE06", "starting_structure": "a measured one from the Crystallography Open Database"}, "notes_on_the_results": {"notes": ["Electronic permittivity ε∞, with the ions held: 2.69. Well below the gap and above the vibrations, the mean gives a refractive index of 1.639.", "Born charges in e, as means over directions: Na +1.14, Br −1.14.", "Static permittivity, with the ions free and the cell held: 6.84. The ions' part comes from the vibration at 126 cm⁻¹, whose kinetic energy is 78% Na and 22% Br.", "Optical vibrations at Γ, without the longitudinal shift, in cm⁻¹: 126* (×3). Those marked * are infrared-active. With the field that a long polar wave brings, the highest frequency in any direction is 201 cm⁻¹."]}, "run_times": {"this_calculation": ["Our DFT code, HSE06 DFPT Γ-point phonons with their ground state (2 atoms, 6×6×6 k-mesh): 33 s on 16 vCPUs (Intel Xeon).", "Our DFT code, HSE06 single point (2 atoms, 4×4×4 k-mesh): 4 s on 16 vCPUs (Intel Xeon).", "Our DFT code, HSE06 DFPT permittivity and Born charges with their ground state (2 atoms, 4×4×4 k-mesh, 4×4×4 k-mesh for the field's response in a reduced basis, 3×3×3 k-mesh for the exact exchange in that response): 33 s on 16 vCPUs (Intel Xeon).", "Together these used 19 vCPU-minutes."]}}